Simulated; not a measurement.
{"formula": "Y4AuZn3", "space_group": "P4/mmm", "property": "electric field gradients and quadrupole couplings", "method": {"name": "r²SCAN", "program": "dft", "known_error": "These runs use's own PAW data, which differ from the ground state's."}, "notes": ["The gradients are for atoms at rest. Vzz is the tensor's principal value of largest size. A coupling is the size of eQVzz/h, for the isotope's tabulated quadrupole moment Q (Stone, IAEA, INDC(NDS)-0833, 2021). A site's number counts its element's sites in the structure's order.", "Spin–orbit coupling is left out, which can move the gradients at and beside Au. In our tests it moved some heavy elements' by next to nothing, and Bi's in Bi₂Se₃ by over half."], "caution": "Some of these results are doubtful; see the notes after them.", "structure": {"cell": {"a": 3.574, "c": 14.227}, "sites": [["Y", "2g", 0, 0, 0.1254], ["Y", "2g", 0, 0, 0.3751], ["Au", "1c", 0.5, 0.5, 0], ["Zn", "1d", 0.5, 0.5, 0.5], ["Zn", "2h", 0.5, 0.5, 0.2534]], "relaxed_in": "r²SCAN", "starting_structure": "a calculated one from the Alexandria database"}, "values": {"sites": {"Y1": {"Vzz_1e21_V_per_m2": -0.19, "asymmetry": 0.0}, "Y2": {"Vzz_1e21_V_per_m2": 0.44, "asymmetry": 0.0}, "Au": {"Vzz_1e21_V_per_m2": -8.75, "asymmetry": 0.0, "Vzz_axis": "along c", "isotope": "197Au", "quadrupole_coupling_size_MHz": 116, "highest_NQR_line_MHz": 57.9}, "Zn1": {"Vzz_1e21_V_per_m2": 0.08, "asymmetry": 0.0, "isotope": "67Zn", "quadrupole_coupling_size_MHz": 0.223, "highest_NQR_line_MHz": 0.067}, "Zn2": {"Vzz_1e21_V_per_m2": 0.88, "asymmetry": 0.0, "isotope": "67Zn", "quadrupole_coupling_size_MHz": 2.59, "highest_NQR_line_MHz": 0.777}}}, "ground_state": {"method": "r²SCAN", "program": "dft", "energy_above_hull_meV_per_atom": 8, "magnetic_order": "none"}, "notes_on_the_results": {"notes": ["By Löwdin's projections in the DFT code, Au's d orbitals hold 9.59 electrons, and dxy + dx²−y² − (dxz + dyz)/2 − dz² is +0.01, with z along the axis of Vzz. These counts move charge from anions to cations, so they compare only between sites with like neighbours, and to about 0.03 electron. A positive imbalance makes Vzz more positive, but uneven p orbitals, which aren't counted, often outweigh it.", "The gradient at Au is less sure than the known error says. Those of linear gold(I) were 11 to 38% too small, and those of square-planar gold(III) up to 1.9 mm/s off, most of all where the measured one is near zero.", "At Y1, Y2, Zn1 and Zn2, a coarser mesh of k-points may change the gradient by up to a quarter, or by 0.04 × 10²¹ V/m² where it is small."]}, "run_times": {"this_property": ["r²SCAN single point with electric field gradients (8 atoms, 2,048 k-points): 72 s on 4 vCPUs (Intel Xeon).", "r²SCAN single point with electric field gradients on a coarser k-mesh as a check (8 atoms, 972 k-points): 24 s on 4 vCPUs (Intel Xeon).", "r²SCAN single point (8 atoms, 484 k-points): 21 s on 4 vCPUs (AMD EPYC).", "Together these used 7.8 vCPU-minutes."]}}